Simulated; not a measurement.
{"formula": "KNa2CuO2", "space_group": "I4mm", "property": "orbital make-up of the electronic states", "method": {"name": "r²SCAN, with Löwdin's projections of the states", "program": "our DFT code", "known_error": "In our tests on 61 crystals, our DFT code and VASP agreed within 0.05 eV on a centre and 1 point on a share nine times in ten, but another choice of orbitals often changes a share by 10 to 60% of itself, and typically moves a centre by 0.1 eV, or by 0.3 for an early metal's d and 0.7 for a metal's p."}, "notes": ["Our DFT code projects the states on free atoms' orbitals, made orthogonal by Löwdin's method, and our own script averages over energy, so counts and shares are approximate.", "A shell's centre is the mean energy of the middle 80% of its filled states, over all its element's atoms, and its marks are the means around their 10% and 90% points. Its count includes its share of the bonds, so a formally empty shell has one too.", "What a shell has below the lowest energy that is counted, as in the 2s bands of N, O and F, is left out, so its count can be short.", "Energies are from the valence-band top, and states are counted down to −12 eV, or −17 for K 3p. A shell may have gaps between its marks, so its centre is a mean and needn't be a level. Weight in a distant band can pull a mark far out, and the centre too.", "The shares of the highest filled and the lowest empty state are means over any states that are degenerate with them. Those within 0.3 eV can differ, since a flatter band nearby can outweigh that state.", "The remaining notes are on the crystal's structure and ground state.", "A real form can lie above another if it is made at high pressure or temperature. DFT can also misrank two forms, as r²SCAN puts rutile above anatase, and hcp Co above bcc.", "r²SCAN binds monovalent Cu in oxides too weakly against divalent Cu and the metal, by about 0.1 eV for each Cu atom in our test against measurement. So it makes Cu₂O unstable against CuO and Cu, though the real one is stable.", "r²SCAN puts Cu's and Ag's filled d levels too high, so such a compound's gap is typically 0.8 to 1.5 eV too narrow, and can close."], "caution": "Some of these results are doubtful; see the notes after them.", "structure": {"cell": {"a": 4.355, "c": 10.601}, "sites": [["K", "2a", 0, 0, 0], ["Na", "4b", 0, 0.5, 0.2035], ["Cu", "2a", 0, 0, 0.4288], ["O", "2a", 0, 0, 0.2606], ["O", "2a", 0, 0, 0.5978]], "relaxed_in": "r²SCAN", "starting_structure": "a calculated one from the Materials Project"}, "values": {"filled_shells": {"K 3p": {"electrons_per_atom": 6.0, "centre_eV": -14.55, "lower_mark_eV": -14.6, "upper_mark_eV": -14.5}, "Cu 3d": {"electrons_per_atom": 9.5, "centre_eV": -1.77, "lower_mark_eV": -3.6, "upper_mark_eV": -0.2}, "O 2p": {"electrons_per_atom": 5.3, "centre_eV": -2.46, "lower_mark_eV": -4.1, "upper_mark_eV": -0.3}}, "shares_within_0.3_eV_of_the_valence_band_top_percent": {"O 2p": 48, "Cu 3d": 48, "the rest": 3}, "shares_within_0.3_eV_of_the_conduction_band_bottom_percent": {"Cu 3d": 23, "O 2p": 12, "the rest": 65}, "shares_of_the_highest_filled_state_percent": {"O 2p": 54, "Cu 3d": 44, "the rest": 2}, "shares_of_the_lowest_empty_state_percent": {"Cu 3d": 26, "O 2p": 8, "the rest": 65}}, "ground_state": {"method": "r²SCAN", "program": "our DFT code", "energy_above_hull_meV_per_atom": 7, "magnetic_order": "none"}, "notes_on_the_results": {"notes": ["The highest energy at which K 3p holds most of the states is −14.47 eV, and the next band begins 9.90 eV above that.", "The rest of the states lies in shells that aren't named, such as most elements' outer s, or in no orbital, as between the atoms. At the conduction-band bottom it is so large that the named shells are a poor description. Most metals' empty p shells aren't projected on, so their neighbours' counts and shares take in part of that weight.", "The remaining notes are on the crystal's structure and ground state.", "The crystal lies 7 meV per atom above another structure of this formula, one from Alexandria in space group Pnnm."]}, "run_times": {"this_property": ["Our DFT code, r²SCAN single point with density of states (6 atoms, 6×6×6 k-mesh, 14×14×14 k-mesh for the density of states): 25 s on 4 vCPUs (AMD EPYC)."]}}